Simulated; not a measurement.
{"series": "Al(CH3CH(CH3)O)(C2H5)*, on the clean faces of conductors", "what_changes": "the face", "about": "These values are gathered from the members' own records, and the series may have further members that aren't given here. A pair of members is compared in the methods that have both. The methods disagree on it if two put it in opposite orders, each by more than any stated margin, and it's otherwise too close to tell if one is within that margin. Signs are counted likewise. A percentage is null where the mean size is within the margin. Agreement between methods doesn't show that they're right.", "quantities": [{"quantity": "the energy of Al(solid) + 5 CH4(g) + H2O(g) → Al(CH3CH(CH3)O)(C2H5)* + 5 H2(g), in eV", "methods_and_checks": ["Plane-wave PAW DFT. rev-vdW-DF2 made the structures and vibrations, from starts that learned potentials proposed, and r²SCAN+rVV10, optB88-vdW and RPBE are single points on those structures. optB88-vdW is close kin to rev-vdW-DF2, so their agreement shows little, and RPBE has no dispersion, so it binds large fragments too weakly. A star marks what is adsorbed. Each fragment is alone in its cell on a clean face, where a film that grows is crowded and rough. Energies are electronic, with no zero-point energy unless they say so. Against 9 binding energies of H, O and small molecules on Ru, Rh and Ir, derived from measurements, the mean absolute error was 0.33 eV (29% of the mean size) in rev-vdW-DF2, 0.49 (43%) in r²SCAN+rVV10, 0.33 (29%) in optB88-vdW and 0.29 (25%) in RPBE. In rev-vdW-DF2, all of them were too strong. RPBE's error is mostly that of NH₃ and two alkanes, which it binds too weakly or not at all. In rev-vdW-DF2, 7 differences between them of over 0.2 eV (0.61 on average) were 25% off, and 100% had the right sign. So rev-vdW-DF2 missed our pass mark (0.2 eV and 25%, with differences under 50% off and 85% right in sign). Trends between faces are barely tested. No measured case had a halogen, a precursor or a large ligand, or was on Mo or a compound. In all 26 whole reactions that were checked against tabulated enthalpies (of metal halides, carbonyls and RuO₄), all four methods put the way from the gaseous precursor to the film too far uphill, by a mean 1.6 to 1.9 eV a molecule (47% to 57% of the mean size). Their spread doesn't show this error, and how it's shared among the steps is unknown."], "members": [{"member": "Al₃Ti(110)", "rev-vdW-DF2": 0.92, "r²SCAN+rVV10": 1.2, "optB88-vdW": 0.66, "RPBE": 2.66}, {"member": "γ-TiAl(110)", "rev-vdW-DF2": 0.86, "r²SCAN+rVV10": 1.11, "optB88-vdW": 0.59, "RPBE": 2.59}], "agreement": {"margin": 0.05, "all methods but RPBE": {"on_each_member's_sign": {"agree": 2, "disagree": 0}, "on_each_pair's_order": {"agree": 1, "disagree": 0}}, "all methods": {"on_each_member's_sign": {"agree": 2, "disagree": 0}, "on_each_pair's_order": {"agree": 1, "disagree": 0}}, "r²SCAN+rVV10 against rev-vdW-DF2": {"on_each_member's_sign": {"agree": 2, "disagree": 0}, "on_each_pair's_order": {"agree": 1, "disagree": 0}, "mean_difference": 0.265, "mean_absolute_difference_as_percent_of_the_mean_size": 29.8, "mean_absolute_difference_in_changes_between_members_as_percent_of_their_mean_size": 50.0}, "optB88-vdW against rev-vdW-DF2": {"on_each_member's_sign": {"agree": 2, "disagree": 0}, "on_each_pair's_order": {"agree": 1, "disagree": 0}, "mean_difference": -0.265, "mean_absolute_difference_as_percent_of_the_mean_size": 29.8, "mean_absolute_difference_in_changes_between_members_as_percent_of_their_mean_size": 16.7}, "RPBE against rev-vdW-DF2": {"on_each_member's_sign": {"agree": 2, "disagree": 0}, "on_each_pair's_order": {"agree": 1, "disagree": 0}, "mean_difference": 1.74, "mean_absolute_difference_as_percent_of_the_mean_size": 194.9, "mean_absolute_difference_in_changes_between_members_as_percent_of_their_mean_size": 16.7}}}]}